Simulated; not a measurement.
{"formula": "KEu(SO4)F", "space_group": "P-1", "property": "band gap", "method": {"name": "HSE06, without phonons or spin–orbit coupling", "program": "our DFT code", "known_error": "In our tests on three rock-salt chalcogenides of divalent europium, HSE06's gap was 1 to 1.5 eV narrower than the measured one, and we have no test on its other compounds."}, "notes": ["With divalent europium this gap depends on the code: VASP's is usually about 0.3 eV narrower than our DFT code's.", "HSE06 with spin–orbit coupling isn't set up here for magnets.", "Coordinates of k are in the reciprocal axes of the conventional cell.", "The remaining notes are on the crystal's structure and ground state.", "r²SCAN can make the volume of a compound of divalent Eu 5% too small.", "r²SCAN puts europium's filled 4f states too high, so the real gap may be much wider than r²SCAN's.", "r²SCAN can choose the wrong magnetic order, or give one to a crystal that really has none."], "caution": "The crystal's structure or ground state is in some doubt; see the notes after the results.", "values": {"band_gap_eV": 3.15, "gap_type": "direct", "valence_top_at": "Γ", "conduction_bottom_at": "Γ", "least_direct_gap_eV": 3.15, "band_gap_with_spin_orbit_eV": null}, "structure": {"cell": {"a": 5.265, "b": 7.218, "c": 7.518, "alpha": 111.96, "beta": 91.46, "gamma": 111.07}, "sites": [["K", "2i", 0.198, 0.3577, 0.1222], ["Eu", "2i", 0.4408, 0.9353, 0.7192], ["S", "2i", 0.1399, 0.3154, 0.63], ["O", "2i", 0.1604, 0.2273, 0.4217], ["O", "2i", 0.1589, 0.7679, 0.3529], ["O", "2i", 0.2498, 0.5567, 0.7147], ["O", "2i", 0.3003, 0.2508, 0.7428], ["F", "2i", 0.2486, 0.9857, 0.0062]], "relaxed_in": "r²SCAN", "starting_structure": "a calculated one from the Open Quantum Materials Database"}, "ground_state": {"method": "r²SCAN", "program": "our DFT code", "energy_above_hull_meV_per_atom": 68, "band_gap_eV": 0.96, "magnetic_order": "ferromagnetic", "kind_of_order_is_decided_in_this_method": false}, "notes_on_the_results": {"notes": ["Both edges belong to the majority spin.", "The valence bands are as high at the zone-boundary point k = (0, 0.5, 0), to within 0.01 eV.", "The remaining notes are on the crystal's structure and ground state.", "The magnetic order is undecided, since the lowest states are too close to rank with confidence.", "The gap depends on the order: in r²SCAN and on the same k-points, another state, with opposed spins and no net moment, has a gap that is 0.10 eV wider."]}, "run_times": {"this_property": ["Our DFT code, HSE06 single point with band energies (16 atoms, 36 k-points, bands at 6 k-points, spin-polarised): 46 s on 16 vCPUs (Intel Xeon)."]}}